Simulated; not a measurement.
{"formula": "RbSc5Te8", "space_group": "C2/m", "property": "Seebeck coefficient against doping and temperature", "of": {"carriers": "electrons"}, "method": {"name": "Boltzmann equation at a constant relaxation time, on r²SCAN's bands with spin–orbit coupling and without rVV10", "program": "The DFT code and BoltzTraP2 26.3.1", "known_error": "In our tests on 18 doped crystals with gaps under 1 eV in r²SCAN, it missed 76 measured coefficients by 24 μV/K in the median, and nine in ten by under 100. Our checks add no k-points between the lines that a note describes, so a value can occasionally be off by several times what they show, above all where many bands cross near an edge, as in a supercell."}, "notes": ["The undoped values hang on the gap, and the coefficient above all on the assumption that electrons and holes have the same relaxation time. At 300 K they hold only for a perfect crystal, since a real one's defects can outnumber so few carriers.", "Each mass is that of one parabolic band with as many electrons and the same conductivity or Seebeck coefficient. Those are of the electrons alone, and count the undoped crystal's own among them.", "The values without an axis are for grains of all orientations side by side. In so low a symmetry the axes are the conductivity's principal ones, which are found anew at each doping and temperature.", "While one sign of carrier conducts, the coefficient depends on how the relaxation time changes with energy, and not on its length. The second set of values has scattering in proportion to the density of states, which in doped crystals missed measurements by more, nearly always falling short, and sometimes had the wrong sign.", "The highest power factor is sought among the dopings of 10¹⁷ to 10²¹ per cm³ that give the coefficient the carriers' own sign, and leave the Fermi level within 0.5 eV of the gap.", "Doping only moves the Fermi level in the static crystal's bands, which is crude at 10²¹ per cm³. Phonon drag and polarons are left out, and whether the crystal can be so doped or so heated isn't calculated.", "The remaining notes are on the crystal's structure and ground state.", "Without spin–orbit coupling, a narrow gap in r²SCAN+rVV10 of a compound of Sb, Te, Hg or Tl can be too wide as well as too narrow.", "With spin–orbit coupling a gap in r²SCAN+rVV10 is usually too narrow, so it needn't be nearer the real one than the gap without."], "caution": "Some of these results are doubtful; see the notes after them.", "values": {"net_doping_per_cm3": [1e+18, 1e+19, 1e+20, 1e+21], "seebeck_coefficient_microvolt_per_K": {"300 K": [-568, -372, -185, -48], "600 K": [33, -378, -262, -89], "900 K": [88, -17, -273, -117]}, "seebeck_coefficient_with_scattering_by_density_of_states_microvolt_per_K": {"300 K": [-500, -315, -133, -47], "600 K": [302, -6, -213, -72], "900 K": [208, 201, -109, -88]}, "seebeck_coefficient_by_axis_microvolt_per_K": {"best conducting": {"300 K": [-584, -388, -201, -59], "600 K": [-9, -403, -280, -100], "900 K": [32, -78, -294, -125]}, "second": {"300 K": [-547, -351, -162, -37], "600 K": [107, -338, -239, -77], "900 K": [158, 70, -244, -111]}, "third": {"300 K": [-559, -362, -172, 5], "600 K": [31, -350, -222, -21], "900 K": [149, 56, -216, -53]}}, "conductivity_over_relaxation_time_1e18_per_ohm_m_s": {"300 K": [0.036, 0.35, 3.3, 23], "600 K": [0.17, 0.31, 2.7, 21], "900 K": [0.98, 0.92, 2.4, 19]}, "conductivity_over_relaxation_time_by_axis_1e18_per_ohm_m_s": {"best conducting": {"300 K": [0.055, 0.55, 5.4, 46], "600 K": [0.28, 0.55, 4.9, 45], "900 K": [1.6, 1.6, 4.7, 41]}, "second": {"300 K": [0.035, 0.35, 3.1, 15], "600 K": [0.16, 0.26, 2.2, 14], "900 K": [0.97, 0.86, 1.8, 13]}, "third": {"300 K": [0.017, 0.16, 1.5, 6.1], "600 K": [0.061, 0.12, 1.0, 4.9], "900 K": [0.36, 0.33, 0.76, 4.0]}}, "undoped_seebeck_coefficient_microvolt_per_K": {"300 K": 252, "600 K": 135, "900 K": 98}, "undoped_seebeck_coefficient_with_scattering_by_density_of_states_microvolt_per_K": {"300 K": 601, "600 K": 302, "900 K": 208}, "undoped_seebeck_coefficient_by_axis_microvolt_per_K": {"best conducting": {"300 K": 281, "600 K": 97, "900 K": 44}, "second": {"300 K": 246, "600 K": 198, "900 K": 166}, "third": {"300 K": 137, "600 K": 134, "900 K": 158}}, "undoped_conductivity_over_relaxation_time_1e18_per_ohm_m_s": {"300 K": 0.0019, "600 K": 0.18, "900 K": 1.0}, "undoped_conductivity_over_relaxation_time_by_axis_1e18_per_ohm_m_s": {"best conducting": {"300 K": 0.0032, "600 K": 0.3, "900 K": 1.6}, "second": {"300 K": 0.0019, "600 K": 0.18, "900 K": 0.99}, "third": {"300 K": 0.00072, "600 K": 0.065, "900 K": 0.37}}, "undoped_carriers_of_each_sign_per_cm3": {"300 K": 1.5e+16, "600 K": 1.8e+18, "900 K": 1.3e+19}, "fermi_level_above_the_conduction_band_bottom_eV": {"300 K": [-0.11, -0.05, 0.02, 0.16], "600 K": [-0.23, -0.15, -0.03, 0.15], "900 K": [-0.26, -0.24, -0.1, 0.13]}, "conductivity_mass_in_electron_masses": {"300 K": [0.79, 0.8, 0.85, 1.3], "600 K": [1.0, 1.0, 1.0, 1.3], "900 K": [1.2, 1.2, 1.2, 1.5]}, "seebeck_mass_in_electron_masses": {"300 K": [1.8, 1.8, 1.8, 1.6], "600 K": [1.8, 1.8, 1.7, 1.6], "900 K": [1.6, 1.6, 1.6, 1.5]}, "highest_power_factor_over_relaxation_time_1e10_W_per_m_K2_s": {"300 K": 12, "600 K": 23, "900 K": 31}, "doping_at_that_power_factor_per_cm3": {"300 K": 2e+20, "600 K": 3e+20, "900 K": 5e+20}, "seebeck_coefficient_at_that_power_factor_microvolt_per_K": {"300 K": -154, "600 K": -168, "900 K": -173}, "gap_of_these_bands_eV": 0.36}, "structure": {"cell": {"a": 21.342, "b": 4.149, "c": 10.239, "beta": 104.3}, "sites": [["Rb", "2a", 0, 0, 0], ["Sc", "2d", 0, 0.5, 0.5], ["Sc", "4i", 0.1557, 0, 0.4766], ["Sc", "4i", 0.2052, 0, 0.845], ["Te", "4i", 0.0749, 0, 0.6659], ["Te", "4i", 0.2623, 0, 0.3415], ["Te", "4i", 0.3361, 0, 0.0015], ["Te", "4i", 0.4156, 0, 0.6865]], "relaxed_in": "r²SCAN+rVV10", "starting_structure": "a calculated one from the Materials Project"}, "ground_state": {"method": "r²SCAN+rVV10", "program": "dft", "energy_above_hull_meV_per_atom": 0, "magnetic_order": "none"}, "notes_on_the_results": {"notes": ["The undoped crystal's own electrons and holes change the coefficient by 10 μV/K or more up to 10¹⁹ per cm³ at 600 K and up to 10²⁰ at 900 K, and the second set's often at heavier doping and lower temperature too. Those values, of which some even have their sign reversed, hang on the gap, and on giving electrons and holes the same relaxation time. r²SCAN usually makes a gap too narrow. HSE06 gives these bands a gap of 0.71 eV.", "The bands have a gap of 0.36 eV, against a gap of 0.60 eV without spin–orbit coupling.", "Within 0.3 eV of their bottom, the conduction bands have minima at the zone-boundary point k = (0.5, 0.5, −0.5) (2 valleys) and at the zone-boundary point k = (1, 0, 0) (one valley, 0.01 eV higher). Here k is in the reciprocal axes of the conventional cell. Valleys with a barrier of under 15 meV between them count as one. Where two bands cross, the interpolation can make the crossing look like a valley.", "The sums count the calculated bands' states within 1.2 eV of the band edges, with BoltzTraP2's limit on the Fermi function's argument (fd._FD_XMAX) set to 60. For the second set, our script finds the mean squared velocity at each energy in bins of 0.005 meV, on up to eight randomly shifted k-meshes.", "BoltzTraP2 interpolated the bands from 599 k-points that symmetry leaves distinct, and misses further points near the edges by about 1 meV. The crystal's lattice planes lie up to 10.3 Å apart, so each k-point near a band edge was put on a line of 12 across the zone, at right angles to those planes. As a check, the sums were repeated with lines of half as many, and with a Fourier series that is smoother from one line to the next, each time with other random shifts. That changes the given tables of Seebeck coefficients and conductivities by 5% or less, with a coefficient's size taken as at least 86 μV/K and at most 500."]}, "run_times": {"this_property": ["r²SCAN single point (14 atoms, 24 k-points): 12 s on 4 vCPUs (AMD EPYC).", "r²SCAN single point (14 atoms, 108 k-points): 9 s on 16 vCPUs (AMD EPYC).", "r²SCAN single point with band energies, 3 runs (14 atoms, 60 k-points): from 11 s (bands at 22 k-points) to 23 s (bands at 131 k-points) on 16 vCPUs (AMD EPYC), summing to 47 s.", "r²SCAN+SOC single point with band energies, 3 runs (14 atoms, 60 k-points): from 31 s (bands at 35 k-points) to 81 s (bands at 142 k-points) on 16 vCPUs (AMD EPYC), summing to 3.1 min.", "r²SCAN+SOC single point with band energies, 2 runs (14 atoms, 60 k-points): 2.1 min (bands at 169 k-points) and 3.0 min (bands at 168 k-points) on 16 vCPUs (Intel Xeon).", "BoltzTraP2, band interpolation and Boltzmann transport, 3 runs (14 atoms, 12 bands): from 12 s (436 irreducible k-points) to 15 s (599 irreducible k-points) on 4 vCPUs (AMD EPYC), summing to 39 s.", "BoltzTraP2, band interpolation and search for valleys (14 atoms, 12 bands, 268 irreducible k-points): 3 s on 4 vCPUs (AMD EPYC).", "Together these used 2.5 vCPU-hours."]}}